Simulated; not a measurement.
{"formula": "AgNiF5", "space_group": "C2/c", "property": "surface energy and band edges", "of": {"face": "(1 0 0)", "termination": "F, with F at 1.06 Å and AgNiF at 1.31 Å beneath it as cut"}, "method": {"name": "r²SCAN+U (U = 2.4 eV on Ni) on a slab, with HSE06 for the band edges that are marked so", "program": "dft", "known_error": "Magnets with a gap are untested, and on ten faces of other crystals ionisation energies were on average 0.8 eV too low in r²SCAN and 0.4 eV off in HSE06, and up to 1.7 and 1.1 too low. No slab in those tests had a U."}, "notes": ["The slab was started in the crystal's magnetic order, and no other was tried at the face.", "The moments are sizes, for each element's outermost atoms, however deep those lie. Each is within a sphere whose radius is about 0.4 of its atom's shortest bond, so a change in that bond at the face changes the value by that alone.", "The cut breaks 7.1 Ni–F (2.01 Å) bonds per nm², for the two new faces together.", "With a U, the d or f electrons at a face may have several states, and no other was sought.", "The slab is bare and stoichiometric. A learned potential (PET-OMat) chose its cut and starting positions, from which r²SCAN+U relaxed it, with its middle held. A reconstruction may have been missed.", "The remaining notes are on the crystal's structure and ground state.", "A non-collinear magnetic order, of which none was calculated, may be lower.", "In our tests on five chlorides and bromides, the gap in r²SCAN with a U was up to 1.5 eV too narrow. We have tested no fluoride, whose gap may be several eV too narrow.", "r²SCAN+U can choose the wrong magnetic order, or give one to a crystal that really has none."], "values": {"surface_energy_J_per_m2": 0.38, "ionisation_energy_eV": 8.52, "electron_affinity_eV": 7.77, "ionisation_energy_hse06_eV": 9.01, "electron_affinity_hse06_eV": 7.53, "gap_at_face_eV": 0.76, "tensile_surface_stress_averaged_over_directions_N_per_m": 0.5, "outer_atoms_move_out_from_slab_middle_A": {"F": 0.02}, "moment_within_spheres_of_topmost_atoms_μB": {"Ni": 1.69}, "their_moment_within_spheres_in_the_crystal_μB": {"Ni": 1.68}}, "structure": {"cell": {"a": 7.083, "b": 7.5, "c": 7.498, "beta": 112.05}, "sites": [["Ag", "4a", 0, 0, 0], ["Ni", "4b", 0, 0.5, 0], ["F", "4e", 0, 0.4412, 0.25], ["F", "8f", 0.0374, 0.2483, 0.9493], ["F", "8f", 0.1996, 0.0503, 0.3827]], "relaxed_in": "r²SCAN+U (U = 2.4 eV on Ni)", "starting_structure": "a calculated one, made by putting other elements into a structure from the Materials Project or the Crystallography Open Database and relaxing it with the learned potential PET-OMat", "slab": {"atoms": 84, "thickness_A": 19.7, "surface_cell": {"a": 7.5, "b": 7.5, "gamma": 90.0}}}, "ground_state": {"method": "r²SCAN+U", "program": "dft", "energy_above_hull_meV_per_atom": 19, "magnetic_order": "antiferromagnetic"}, "run_times": {"this_property": ["The learned potential PET-OMat, first guess at the structure, which DFT may not use (28 atoms): 13 s on 4 vCPUs (Intel Xeon).", "The learned potential PET-OMat, screening and relaxations of candidate slabs, 4 runs: from 2.0 min (at most 96 atoms, 1 face) to 9.3 min (at most 194 atoms, 5 faces) on 16 vCPUs (AMD EPYC), summing to 23 min.", "r²SCAN+U relaxation in a fixed cell, 9 runs (spin-polarised, cell with vacuum): from 72 s (56 atoms, 12 k-points, 7 steps) to 25 min (84 atoms, 30 k-points, 14 steps) on 16 vCPUs (AMD EPYC), summing to 49 min.", "r²SCAN+U single point, 4 runs (spin-polarised): from 50 s (28 atoms, 96 k-points) to 6.2 min (56 atoms, 16 k-points, cell with vacuum) on 4 vCPUs (Intel Xeon), summing to 9.2 min.", "r²SCAN+U single point, 12 runs (spin-polarised): from 48 s (56 atoms, 9 k-points, cell with vacuum) to 18 min (84 atoms, 64 k-points, cell with vacuum) on 16 vCPUs (AMD EPYC), summing to 58 min.", "r²SCAN+U single point, 2 runs (56 atoms, 16 k-points, spin-polarised, cell with vacuum): 6 s each on one H100 GPU.", "r²SCAN+U single point with band energies, 5 runs (spin-polarised): from 9 s (28 atoms, 3×3×3 k-mesh, bands at 1 k-point) to 5.2 min (84 atoms, 16 k-points, bands at 20 k-points, cell with vacuum) on 16 vCPUs (AMD EPYC), summing to 14 min.", "HSE06 single point with band energies (28 atoms, 3×3×3 k-mesh, bands at 5 k-points, spin-polarised): 71 s on 16 vCPUs (AMD EPYC).", "HSE06 single point, 4 runs (56 atoms, 9 k-points, spin-polarised, cell with vacuum): 7.3 to 12 min each on 16 vCPUs (AMD EPYC), summing to 34 min.", "Together these used 48 vCPU-hours and 12 s of an H100.", "These runs were for 4 cuts of its faces together."]}}